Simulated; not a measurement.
{"formula": "Ba3MgTiWO9", "space_group": "P6_3mc", "property": "relaxed structure and formation energy", "method": {"name": "r²SCAN", "program": "dft", "known_error": "On oxides and halides in our tests, it missed measured formation enthalpies by 0.07 eV per atom and volumes by 1% on average. Its competing phases and elements may have used any of our builds. Put on one zero, their energies agreed within 0.13 meV per atom in nine of ten, but about one magnetic run in fifty ended in another state."}, "notes": ["A learned potential took the relaxation's first steps, and DFT finished it. No distortion of lower symmetry was looked for, except any that an order of spins or orbitals brings, so the crystal may be unstable against one.", "The values with spin–orbit coupling rest on a further run, with no atom moved. All the others leave it out.", "The hull is built from a list of measured and predicted phases of these elements, in the same method. Most of those were relaxed by a learned potential and then loosely by DFT, which in a few left the potential's cell as it was.", "In our tests the cohesive energies of 22 transition metals missed by 0.4 eV per atom on average, and a compound carries its elements' errors in proportion.", "A label such as Ba1 counts that element's sites, in the structure's order.", "Our list of phases has no other structure of this formula, so none was compared.", "The relaxed crystal is itself among the listed phases, one from the Materials Project.", "In a wide-gap oxide of Ti, V, Nb, Ta, Mo or W, the gap in r²SCAN is typically 0 to 15% below the measured edge of absorption, by our tests."], "values": {"formation_energy_eV_per_atom": -3.132, "energy_above_hull_meV_per_atom": 10, "cohesive_energy_eV_per_atom": 6.2, "band_gap_eV": 3.33, "gap_is_direct": true, "least_direct_gap_eV": 3.33, "density_g_per_cm3": 6.53, "volume_Å3_per_atom": 13.78, "magnetic_order": "none", "formation_energy_with_spin_orbit_eV_per_atom": -3.129, "band_gap_with_spin_orbit_eV": 3.26, "least_direct_gap_with_spin_orbit_eV": 3.26, "dimensions_of_bonding": 3, "is_polar": true, "nearest_neighbours_Å": {"Ti–O": 1.83, "W–O": 1.88, "Mg–O": 2.07, "Ba–O": 2.85}, "neighbours": {"Ba1 and Ba3": "12 O at 2.85 to 2.99 Å", "Ba2": "12 O (3 at 2.88, 6 at 2.91 and 3 at 3.07 Å) [BaO₁₂ cuboctahedron]", "Mg": "6 O (3 at 2.07 and 3 at 2.15 Å) [MgO₆ octahedron]", "Ti": "6 O (3 at 1.83 and 3 at 2.17 Å) [TiO₆ octahedron, uneven bonds, angles 73 to 101°]", "W": "6 O (3 at 1.88 and 3 at 1.97 Å) [WO₆ octahedron, angles 82 to 95°]", "O1": "1 Ti at 1.83 Å, 1 Mg at 2.07 Å and 4 Ba (1 at 2.86, 2 at 2.91 and 1 at 2.99 Å)", "O2": "1 W at 1.88 Å, 1 Mg at 2.15 Å and 4 Ba (2 at 2.90, 1 at 2.96 and 1 at 3.07 Å)", "O3": "1 W at 1.97 Å, 1 Ti at 2.17 Å (W–O–Ti 87°) and 4 Ba (1 at 2.85, 1 at 2.88 and 2 at 2.91 Å)"}, "shortest_distances_of_other_pairs_Å": {"Ti–W": 2.86, "Ba–Ti": 3.35, "Ba–Mg": 3.45, "Ba–W": 3.46, "Mg–Ti": 3.9, "Ba–Ba": 3.94}, "lowest_mixture_of_other_formulas": [{"formula": "Ba2MgWO6", "space_group": "Fm-3m", "share_of_atoms": 0.667, "formation_energy_eV_per_atom": -3.009, "structure_is_from": "the Materials Project"}, {"formula": "BaTiO3", "space_group": "R3m", "share_of_atoms": 0.333, "formation_energy_eV_per_atom": -3.408, "structure_is_from": "the Materials Project"}], "energy_above_that_mixture_meV_per_atom": 10}, "structure": {"cell": {"a": 5.801, "c": 14.18}, "sites": [["Ba", "2a", 0, 0, 0], ["Ba", "2b", "1/3", "2/3", 0.146], ["Ba", "2b", "1/3", "2/3", 0.8379], ["Mg", "2a", 0, 0, 0.243], ["Ti", "2b", "1/3", "2/3", 0.6019], ["W", "2b", "1/3", "2/3", 0.4003], ["O", "6c", 0.1711, 0.8289, 0.6611], ["O", "6c", 0.1737, 0.8263, 0.331], ["O", "6c", 0.4825, 0.5175, 0.4907]], "relaxed_in": "r²SCAN", "before_relaxation": {"source": "a calculated one from the Materials Project", "space_group": "P6_3mc", "cell": {"a": 5.871, "c": 14.416}, "sites": [["Ba", "2a", 0, 0, 0], ["Ba", "2b", "1/3", "2/3", 0.1484], ["Ba", "2b", "1/3", "2/3", 0.8393], ["Mg", "2a", 0, 0, 0.2437], ["Ti", "2b", "1/3", "2/3", 0.6039], ["W", "2b", "1/3", "2/3", 0.4028], ["O", "6c", 0.1713, 0.8287, 0.6609], ["O", "6c", 0.1728, 0.8272, 0.3316], ["O", "6c", 0.4834, 0.5166, 0.4917]]}}, "notes_on_the_results": {"notes": ["Through its 12 O, Ba1 shares faces with 6 Ba, 2 Mg, 3 Ti and 3 W, and corners with 12 Ba. Through its 12 O, Ba2 shares faces with 7 Ba, 3 Mg, 3 Ti and 1 W, and corners with 9 Ba and 3 W. Through its 12 O, Ba3 shares faces with 7 Ba, 3 Mg, 1 Ti and 3 W, and corners with 9 Ba and 3 Ti. Through its 6 O, Mg shares faces with 8 Ba, and corners with 3 Ti and 3 W. Through its 6 O, Ti shares faces with 7 Ba and 1 W, and corners with 3 Ba and 3 Mg. Through its 6 O, W shares faces with 7 Ba and 1 Ti, and corners with 3 Ba and 3 Mg.", "The formation energy is relative to bcc Ba, hcp Mg, ω-Ti (lower in r²SCAN than its usual form), bcc W and O₂ molecules.", "No moments survive from a start with parallel spins.", "The band gap is direct, at Γ."]}, "run_times": {"relaxation_and_ground_state": ["The learned potential PET-MAD, first guess at the structure, which DFT may not use (30 atoms): 21 s on 4 vCPUs (AMD EPYC).", "r²SCAN single point, 2 runs (30 atoms, 32 k-points): 28 s (spin-polarised) and 28 s on 4 vCPUs (AMD EPYC).", "r²SCAN single point (30 atoms, 147 k-points): 9 s on 16 vCPUs (AMD EPYC).", "r²SCAN relaxation (30 atoms, 32 k-points, 6 steps): 22 s on 4 vCPUs (Intel Xeon 6975P-C).", "r²SCAN single point with band energies (30 atoms, 32 k-points, bands at 40 k-points): 33 s on 16 vCPUs (AMD EPYC).", "r²SCAN single point with band energies (30 atoms, 32 k-points, bands at 3 k-points): 32 s on 4 vCPUs (AMD EPYC).", "r²SCAN+SOC single point with band energies (30 atoms, 32 k-points, bands at 9 k-points): 39 s on 16 vCPUs (AMD EPYC).", "Together these used 30 vCPU-minutes."]}}